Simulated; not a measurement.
{"formula": "La3YSc4O12", "space_group": "Pm", "property": "infrared spectrum", "method": {"name": "r²SCAN, from the harmonic vibrations at Γ and the Born charges", "program": "dft", "known_error": "In our tests of r²SCAN on 200 measured infrared and Raman lines of 41 crystals, half of the frequencies were within 1.6% and nine in ten within 7%, soft ones worst, but no intensity was compared with a measurement."}, "notes": ["By symmetry, the optical modes are 32A′ + 25A″, seen in both Raman and infrared spectra.", "Only a few kinds of bond are examined in naming a mode's motion, so it may also stretch others.", "The lines are at their harmonic, transverse frequencies. Stability away from Γ wasn't calculated. Intensities are areas, averaged over directions and for a mole of the formula as it's written. A relative one has the largest as 100. Brackets give the direction of the field that is absorbed. Only the main shares of the kinetic energy are given.", "The remaining notes are on the crystal's structure and ground state.", "The gap in r²SCAN is typically 20 to 30% too narrow, by our tests."], "caution": "Some of these results are doubtful; see the notes after them.", "structure": {"cell": {"a": 5.615, "b": 8.053, "c": 5.783, "beta": 90.09}, "sites": [["La", "1a", 0, 0, 0], ["La", "1a", 0.4758, 0, 0.4926], ["La", "1b", 0.4996, 0.5, 0.5888], ["Y", "1b", 0.9705, 0.5, 0.101], ["Sc", "2c", 0.4875, 0.2546, 0.0416], ["Sc", "2c", 0.9912, 0.2534, 0.5444], ["O", "1a", 0.5857, 0, 0.07], ["O", "1a", 0.8922, 0, 0.5778], ["O", "1b", 0.0897, 0.5, 0.4876], ["O", "1b", 0.3607, 0.5, 0.008], ["O", "2c", 0.1942, 0.1965, 0.2468], ["O", "2c", 0.2945, 0.2012, 0.7395], ["O", "2c", 0.6984, 0.308, 0.3333], ["O", "2c", 0.7962, 0.3144, 0.8484]], "relaxed_in": "r²SCAN", "starting_structure": "a calculated one from the Materials Project"}, "values": {"infrared_active_lines": 57, "strongest_line_cm-1": 359, "its_intensity_km_per_mol": 2230, "total_intensity_km_per_mol": 22079, "highest_polar_longitudinal_frequency_cm-1": 669, "lines": [{"frequency_cm-1": 94, "symmetry": "A″ (∥ b)", "relative_intensity": 2, "raman_active": true, "kinetic_energy": "La 62%, Y 22%"}, {"frequency_cm-1": 103, "symmetry": "A′ (⊥ b)", "relative_intensity": 3, "raman_active": true, "kinetic_energy": "La 91%"}, {"frequency_cm-1": 104, "symmetry": "A′ (⊥ b)", "relative_intensity": 3, "raman_active": true, "kinetic_energy": "La 80%"}, {"frequency_cm-1": 119, "symmetry": "A′ (⊥ b)", "relative_intensity": 0, "raman_active": true, "kinetic_energy": "La 57%, Y 24%"}, {"frequency_cm-1": 123, "symmetry": "A″ (∥ b)", "relative_intensity": 8, "raman_active": true, "kinetic_energy": "La 46%, Y 34%, O 19%"}, {"frequency_cm-1": 125, "symmetry": "A′ (⊥ b)", "relative_intensity": 0, "raman_active": true, "kinetic_energy": "La 50%, Y 42%"}, {"frequency_cm-1": 127, "symmetry": "A′ (⊥ b)", "relative_intensity": 2, "raman_active": true, "kinetic_energy": "La 57%, O 32%"}, {"frequency_cm-1": 137, "symmetry": "A″ (∥ b)", "relative_intensity": 51, "raman_active": true, "kinetic_energy": "O 59%, La 30%"}, {"frequency_cm-1": 148, "symmetry": "A″ (∥ b)", "relative_intensity": 2, "raman_active": true, "kinetic_energy": "La 60%, O 33%"}, {"frequency_cm-1": 157, "symmetry": "A′ (⊥ b)", "relative_intensity": 25, "raman_active": true, "kinetic_energy": "La 59%, O 19%"}, {"frequency_cm-1": 163, "symmetry": "A′ (⊥ b)", "relative_intensity": 66, "raman_active": true, "kinetic_energy": "O 44%, La 38%"}, {"frequency_cm-1": 164, "symmetry": "A″ (∥ b)", "relative_intensity": 2, "raman_active": true, "kinetic_energy": "O 54%, Sc 29%"}, {"frequency_cm-1": 186, "symmetry": "A″ (∥ b)", "relative_intensity": 1, "raman_active": true, "kinetic_energy": "O 57%, Sc 26%, La 17%"}, {"frequency_cm-1": 187, "symmetry": "A′ (⊥ b)", "relative_intensity": 66, "raman_active": true, "kinetic_energy": "O 41%, Y 29%, La 16%"}, {"frequency_cm-1": 192, "symmetry": "A″ (∥ b)", "relative_intensity": 4, "raman_active": true, "kinetic_energy": "Sc 43%, O 40%"}, {"frequency_cm-1": 212, "symmetry": "A′ (⊥ b)", "relative_intensity": 0, "raman_active": true, "kinetic_energy": "O 63%, La 21%"}, {"frequency_cm-1": 228, "symmetry": "A″ (∥ b)", "relative_intensity": 0, "raman_active": true, "kinetic_energy": "Sc 91%"}, {"frequency_cm-1": 234, "symmetry": "A′ (⊥ b)", "relative_intensity": 2, "raman_active": true, "kinetic_energy": "O 64%, Sc 30%"}, {"frequency_cm-1": 246, "symmetry": "A′ (⊥ b)", "relative_intensity": 3, "raman_active": true, "kinetic_energy": "O 82%"}, {"frequency_cm-1": 248, "symmetry": "A″ (∥ b)", "relative_intensity": 0, "raman_active": true, "kinetic_energy": "O 55%, Sc 44%"}, {"frequency_cm-1": 265, "symmetry": "A′ (⊥ b)", "relative_intensity": 30, "raman_active": true, "kinetic_energy": "O 65%, Sc 30%"}, {"frequency_cm-1": 279, "symmetry": "A′ (⊥ b)", "relative_intensity": 39, "raman_active": true, "kinetic_energy": "O 69%, Sc 28%"}, {"frequency_cm-1": 286, "symmetry": "A′ (⊥ b)", "relative_intensity": 56, "raman_active": true, "kinetic_energy": "Sc 50%, O 45%"}, {"frequency_cm-1": 287, "symmetry": "A″ (∥ b)", "relative_intensity": 0, "raman_active": true, "kinetic_energy": "O 84%"}, {"frequency_cm-1": 290, "symmetry": "A″ (∥ b)", "relative_intensity": 94, "raman_active": true, "kinetic_energy": "Sc 69%, O 28%"}, {"frequency_cm-1": 298, "symmetry": "A′ (⊥ b)", "relative_intensity": 2, "raman_active": true, "kinetic_energy": "O 88%"}, {"frequency_cm-1": 318, "symmetry": "A″ (∥ b)", "relative_intensity": 0, "raman_active": true, "kinetic_energy": "O 74%, Sc 24%"}, {"frequency_cm-1": 321, "symmetry": "A′ (⊥ b)", "relative_intensity": 65, "raman_active": true, "kinetic_energy": "O 50%, Sc 49%"}, {"frequency_cm-1": 322, "symmetry": "A″ (∥ b)", "relative_intensity": 72, "raman_active": true, "kinetic_energy": "O 71%, Sc 24%"}, {"frequency_cm-1": 328, "symmetry": "A′ (⊥ b)", "relative_intensity": 39, "raman_active": true, "kinetic_energy": "O 80%, Sc 16%"}, {"frequency_cm-1": 331, "symmetry": "A′ (⊥ b)", "relative_intensity": 6, "raman_active": true, "kinetic_energy": "O 76%, Sc 21%"}, {"frequency_cm-1": 334, "symmetry": "A′ (⊥ b)", "relative_intensity": 74, "raman_active": true, "kinetic_energy": "O 58%, Sc 35%"}, {"frequency_cm-1": 347, "symmetry": "A″ (∥ b)", "relative_intensity": 4, "raman_active": true, "kinetic_energy": "O 84%"}, {"frequency_cm-1": 352, "symmetry": "A″ (∥ b)", "relative_intensity": 10, "raman_active": true, "kinetic_energy": "Sc 82%, O 16%", "motion": "stretches Sc–O"}, {"frequency_cm-1": 359, "symmetry": "A′ (⊥ b)", "relative_intensity": 100, "raman_active": true, "kinetic_energy": "Sc 56%, O 42%", "motion": "stretches Sc–O"}, {"frequency_cm-1": 366, "symmetry": "A″ (∥ b)", "relative_intensity": 18, "raman_active": true, "kinetic_energy": "Sc 91%", "motion": "stretches Sc–O"}, {"frequency_cm-1": 370, "symmetry": "A′ (⊥ b)", "relative_intensity": 0, "raman_active": true, "kinetic_energy": "O 95%"}, {"frequency_cm-1": 395, "symmetry": "A′ (⊥ b)", "relative_intensity": 8, "raman_active": true, "kinetic_energy": "Sc 59%, O 36%", "motion": "stretches Sc–O"}, {"frequency_cm-1": 414, "symmetry": "A′ (⊥ b)", "relative_intensity": 0, "raman_active": true, "kinetic_energy": "O 91%"}, {"frequency_cm-1": 416, "symmetry": "A″ (∥ b)", "relative_intensity": 0, "raman_active": true, "kinetic_energy": "O 99%"}, {"frequency_cm-1": 416, "symmetry": "A′ (⊥ b)", "relative_intensity": 12, "raman_active": true, "kinetic_energy": "O 64%, Sc 32%"}, {"frequency_cm-1": 426, "symmetry": "A′ (⊥ b)", "relative_intensity": 7, "raman_active": true, "kinetic_energy": "O 84%"}, {"frequency_cm-1": 434, "symmetry": "A″ (∥ b)", "relative_intensity": 0, "raman_active": true, "kinetic_energy": "O 94%", "motion": "stretches Sc–O"}, {"frequency_cm-1": 453, "symmetry": "A′ (⊥ b)", "relative_intensity": 3, "raman_active": true, "kinetic_energy": "O 90%"}, {"frequency_cm-1": 454, "symmetry": "A″ (∥ b)", "relative_intensity": 0, "raman_active": true, "kinetic_energy": "O 96%", "motion": "stretches Sc–O"}, {"frequency_cm-1": 466, "symmetry": "A″ (∥ b)", "relative_intensity": 15, "raman_active": true, "kinetic_energy": "O 97%", "motion": "stretches Sc–O"}, {"frequency_cm-1": 473, "symmetry": "A″ (∥ b)", "relative_intensity": 13, "raman_active": true, "kinetic_energy": "O 98%", "motion": "stretches Sc–O"}, {"frequency_cm-1": 475, "symmetry": "A′ (⊥ b)", "relative_intensity": 31, "raman_active": true, "kinetic_energy": "O 93%", "motion": "stretches Sc–O"}, {"frequency_cm-1": 480, "symmetry": "A″ (∥ b)", "relative_intensity": 9, "raman_active": true, "kinetic_energy": "O 96%", "motion": "stretches Sc–O"}, {"frequency_cm-1": 486, "symmetry": "A′ (⊥ b)", "relative_intensity": 7, "raman_active": true, "kinetic_energy": "O 99%", "motion": "stretches Sc–O"}, {"frequency_cm-1": 486, "symmetry": "A″ (∥ b)", "relative_intensity": 0, "raman_active": true, "kinetic_energy": "O 96%", "motion": "stretches Sc–O"}, {"frequency_cm-1": 506, "symmetry": "A′ (⊥ b)", "relative_intensity": 2, "raman_active": true, "kinetic_energy": "O 99%"}, {"frequency_cm-1": 510, "symmetry": "A′ (⊥ b)", "relative_intensity": 27, "raman_active": true, "kinetic_energy": "O 94%", "motion": "stretches Sc–O"}, {"frequency_cm-1": 538, "symmetry": "A′ (⊥ b)", "relative_intensity": 4, "raman_active": true, "kinetic_energy": "O 68%, Sc 31%"}, {"frequency_cm-1": 611, "symmetry": "A″ (∥ b)", "relative_intensity": 1, "raman_active": true, "kinetic_energy": "O 97%", "motion": "stretches Sc–O"}, {"frequency_cm-1": 652, "symmetry": "A′ (⊥ b)", "relative_intensity": 0, "raman_active": true, "kinetic_energy": "O 100%", "motion": "stretches Sc–O"}, {"frequency_cm-1": 668, "symmetry": "A″ (∥ b)", "relative_intensity": 0, "raman_active": true, "kinetic_energy": "O 100%", "motion": "stretches Sc–O"}]}, "ground_state": {"method": "r²SCAN", "program": "dft", "energy_above_hull_meV_per_atom": 13, "magnetic_order": "none"}, "notes_on_the_results": {"notes": ["The second strongest line, at 290 cm⁻¹, is 94% as strong as the strongest, so a small error could make them change places.", "The Born charges, as means over directions and each element's atoms, are 4.15 for La, 3.84 for Y, 3.99 for Sc and −2.69 for O. A line's dipole needn't follow from the mean Born charges, since their principal values run from −3.33 to −1.98 for O."]}, "run_times": {"this_property": ["r²SCAN DFPT Γ-point phonons, permittivity and Born charges with their ground state (20 atoms, 36 k-points, further k-points of its own for the field's response): 4.0 min on 4 vCPUs (Intel Xeon)."]}}